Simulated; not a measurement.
{"material": "amorphous SiO₂/largely crystalline HfO₂ with an oxide layer of Rb", "family": "dipole layers between amorphous silica and largely crystalline hafnia", "design": {"dopant": "Rb", "codopant": null, "share": 50}, "added_cations_1e14_per_cm2": {"Rb": 7.26}, "method": "Learned potentials made this structure. NEP89 quenched the two films, and PET-MAD relaxed them, and then, with every mass set to 25 u, melted the middle of the stack at 5000 K, held it at 3200 K for 4.5 ps, cooled it to 1400 K in 9 ps and then to 100 K, and relaxed it. r²SCAN at 500 eV (PAW, Γ point, dipole correction) then relaxed it for up to 12 steps, towards 0.12 eV/Å. Atoms tagged 0 stayed where the potentials put them, and those tagged 2 moved as one body. The undoped stacks' and crystalline oxides' values were calculated beforehand in the DFT code, with the same PAW files. A threshold shift is the vacuum step of a blank, which is the same stack with a layer of HfO₂, less this stack's.", "check_against_measurements": "This method missed its check: for six elements, differences between mean shifts were 0.32 V off, where 0.25 was allowed and predicting no change gives 0.44. That supports a large change's direction, and not its size. The other quantities are unchecked. No measured shift was compared for Rb.", "limits": "There is no silicon channel, gate metal or fixed charge, and the layer was put at the interface by hand. The potentials have no explicit long-range electrostatics. PET-MAD's energies favour large dipoles more than r²SCAN's do, so it probably exaggerates differences between layers. The slab's free faces can set its gap. The melt's height is fixed by an assumed volume for each oxide, which the added thickness mostly repeats.", "note": "This is one small glass. Its step scatters from glass to glass by 0.6 to 1.2 V, depending on the layer, so only the mean of many is a prediction. A state's shares are as the DFT code divides it among the atoms, and another division would give other shares.", "zero_of_the_shifts": "The blank only adds HfO₂ to HfO₂, which should shift nothing, yet its vacuum step lies 0.26 ± 0.05 V from that of the stack with no layer, for an unknown cause. So the zero of these shifts is unsure by about that much, and those from the blank were mostly more negative than the measured ones.", "threshold_shift_of_all_cells_V": {"mean": -2.166, "standard_error": 0.126, "cells": 112, "mean_from_the_stack_with_no_layer": -1.906}, "r2SCAN": {"vacuum_step_hafnia_less_silica_eV": 1.871, "slab_gap_eV": 2.726, "highest_filled_state_shares": {"O": 0.95, "Si": 0.0, "Hf": 0.05, "Rb": 0.0}, "lowest_empty_state_shares": {"O": 0.66, "Si": 0.29, "Hf": 0.0, "Rb": 0.05}, "threshold_shift_V": -2.839, "largest_force_left_eV_per_angstrom": 0.102, "dopants": {"Rb": {"effective_coordination_number": 5.51, "oxygen_bond_angstrom": 2.97, "share_of_its_oxygens_on_Si": 0.65, "share_of_its_oxygens_on_Hf": 0.46}}, "Si_O_Si_bridges": 42, "oxygens_on_one_Si": 12, "O_O_bonds": 0}, "structure_from_the_learned_potentials": {"cell_angstrom": [10.5, 10.5, 30.0], "elements": "O O O Si O O Si O O Si Si Si O O Si Si O Si O Si O Si Si Si O O Si O Si O O O Si Si O O Si O O Si O O Si O O O O O O O O O O Si O Si Si O O Si O O O O O O O O Si O O O O Hf Hf O O O O O O O O Hf Hf O O Hf O O O Hf O O O O Hf Hf O O O O Hf O Hf O O O Hf O Hf Hf O O O O O Hf Hf Hf O O O Hf Hf O O Hf O Hf O O O Hf O Hf O O O O Hf O Hf O Rb O Rb Rb O O Rb O Rb Rb Rb Rb", "tags": "011011110011110001000010000011011101011110111101000011001110011110001010212112212221211212111111112222111222212212111221122122111222221121122211111111111111", "positions_angstrom": [[9.99, 1.163, 5.592], [6.838, 1.528, 10.728], [5.435, 5.1, 11.394], [6.334, 0.602, 7.382], [0.097, 8.58, 9.492], [7.34, 6.243, 12.339], [7.938, 4.672, 12.14], [4.749, 10.372, 10.698], [8.33, 4.993, 8.085], [7.31, 4.896, 9.349], [10.478, 1.62, 9.517], [4.434, 8.859, 10.097], [7.609, 9.432, 11.072], [4.407, 2.537, 11.1], [10.016, 8.405, 7.973], [2.273, 7.023, 7.202], [2.165, 5.665, 6.304], [6.153, 6.537, 11.177], [5.89, 4.426, 8.668], [10.462, 2.546, 6.381], [2.137, 4.033, 8.373], [7.879, 7.685, 6.159], [4.221, 4.06, 11.679], [8.198, 4.75, 6.468], [9.816, 9.944, 7.472], [5.176, 10.099, 6.83], [4.969, 8.501, 7.052], [7.59, 0.715, 6.364], [6.97, 2.064, 13.595], [6.972, 6.437, 9.793], [8.616, 7.689, 7.596], [6.772, 2.106, 15.215], [0.356, 4.123, 11.532], [1.261, 9.475, 10.324], [2.608, 6.528, 8.727], [7.865, 4.108, 10.601], [9.007, 10.452, 6.147], [0.098, 2.824, 10.567], [1.399, 3.846, 12.655], [7.701, 0.214, 10.204], [5.671, 1.27, 12.963], [3.49, 7.952, 6.608], [3.934, 4.447, 14.895], [1.105, 9.397, 11.878], [9.155, 0.823, 9.846], [2.981, 3.836, 18.843], [8.546, 9.016, 5.395], [9.534, 4.743, 12.359], [6.987, 0.029, 8.747], [0.841, 7.789, 7.251], [8.214, 6.169, 5.625], [1.482, 3.083, 6.02], [3.156, 4.793, 10.704], [5.057, 10.16, 17.888], [6.249, 7.796, 6.314], [5.566, 3.624, 7.269], [2.133, 5.178, 9.544], [4.054, 4.032, 13.269], [1.204, 0.522, 9.649], [2.477, 4.132, 6.789], [10.492, 2.224, 7.964], [7.183, 3.599, 13.071], [5.038, 7.747, 11.195], [2.808, 8.941, 9.884], [3.192, 5.846, 15.073], [5.664, 2.043, 7.582], [4.088, 3.887, 6.641], [4.992, 8.235, 8.641], [5.388, 1.252, 11.347], [6.736, 4.058, 6.221], [0.738, 5.298, 10.368], [9.41, 3.754, 6.038], [3.496, 0.411, 22.591], [10.325, 1.436, 18.014], [2.084, 5.667, 23.076], [3.082, 3.188, 15.584], [6.723, 9.154, 20.908], [8.704, 2.169, 24.556], [8.706, 9.165, 24.557], [2.162, 5.167, 20.834], [0.968, 0.418, 22.791], [6.22, 3.919, 22.791], [0.646, 9.168, 24.603], [8.54, 5.898, 18.066], [10.0, 0.417, 24.183], [8.384, 1.252, 13.551], [4.824, 5.795, 20.198], [2.084, 9.167, 23.076], [6.509, 0.344, 18.434], [8.705, 5.669, 24.558], [9.903, 2.547, 19.845], [8.386, 3.778, 20.384], [9.242, 10.277, 18.516], [9.253, 7.616, 17.416], [8.009, 5.101, 16.387], [4.046, 0.522, 17.002], [3.927, 4.041, 20.566], [6.716, 3.486, 16.805], [8.748, 7.412, 22.598], [3.454, 9.165, 24.549], [8.748, 0.413, 22.6], [0.646, 2.168, 24.604], [6.224, 7.118, 20.53], [0.018, 0.958, 16.029], [1.034, 3.832, 19.675], [6.22, 0.42, 22.79], [3.495, 3.915, 22.593], [0.967, 3.917, 22.788], [4.748, 7.417, 24.178], [7.168, 7.243, 18.798], [7.336, 9.169, 23.084], [2.082, 2.169, 23.076], [2.042, 9.385, 20.977], [5.894, 2.168, 24.604], [7.471, 5.674, 21.02], [5.629, 8.787, 17.301], [7.309, 2.14, 20.931], [4.747, 0.417, 24.176], [10.0, 3.917, 24.182], [8.608, 0.955, 15.554], [4.583, 1.93, 20.505], [0.969, 7.417, 22.79], [6.221, 7.419, 22.793], [3.204, 2.361, 17.382], [4.748, 3.917, 24.177], [5.894, 5.667, 24.605], [9.87, 5.142, 19.474], [7.882, 9.065, 17.747], [7.359, 4.212, 18.758], [7.334, 2.169, 23.083], [3.453, 2.166, 24.546], [3.455, 5.669, 24.548], [0.648, 5.666, 24.602], [10.0, 7.417, 24.182], [2.038, 2.384, 20.943], [2.799, 0.52, 20.332], [3.497, 7.413, 22.591], [4.404, 10.016, 19.433], [1.842, 0.97, 18.606], [8.745, 3.916, 22.6], [7.335, 5.668, 23.085], [5.894, 9.17, 24.604], [6.104, 0.601, 20.409], [5.074, 2.897, 17.711], [9.163, 8.802, 12.992], [8.486, 2.221, 17.125], [2.167, 1.288, 13.449], [2.244, 6.869, 12.733], [5.432, 4.504, 15.538], [0.888, 3.224, 17.73], [10.274, 8.174, 20.325], [7.942, 9.652, 15.865], [2.411, 0.36, 7.17], [3.362, 6.726, 17.784], [0.323, 4.266, 15.195], [6.191, 7.097, 15.078]]}, "structure_after_r2SCAN": {"cell_angstrom": [10.5, 10.5, 30.0], "elements": "O O O Si O O Si O O Si Si Si O O Si Si O Si O Si O Si Si Si O O Si O Si O O O Si Si O O Si O O Si O O Si O O O O O O O O O O Si O Si Si O O Si O O O O O O O O Si O O O O Hf Hf O O O O O O O O Hf Hf O O Hf O O O Hf O O O O Hf Hf O O O O Hf O Hf O O O Hf O Hf Hf O O O O O Hf Hf Hf O O O Hf Hf O O Hf O Hf O O O Hf O Hf O O O O Hf O Hf O Rb O Rb Rb O O Rb O Rb Rb Rb Rb", "tags": "011011110011110001000010000011011101011110111101000011001110011110001010212112212221211212111111112222111222212212111221122122111222221121122211111111111111", "positions_angstrom": [[9.99, 1.163, 5.592], [6.795, 1.537, 10.689], [5.414, 5.069, 11.363], [6.334, 0.602, 7.382], [0.086, 8.572, 9.49], [7.319, 6.201, 12.328], [7.929, 4.635, 12.136], [4.733, 10.359, 10.673], [8.33, 4.993, 8.085], [7.31, 4.896, 9.349], [10.467, 1.618, 9.523], [4.421, 8.844, 10.097], [7.596, 9.447, 11.078], [4.366, 2.524, 11.071], [10.016, 8.405, 7.973], [2.273, 7.023, 7.202], [2.165, 5.665, 6.304], [6.133, 6.504, 11.177], [5.89, 4.426, 8.668], [10.462, 2.546, 6.381], [2.137, 4.033, 8.373], [7.879, 7.685, 6.159], [4.191, 4.038, 11.68], [8.198, 4.75, 6.468], [9.816, 9.944, 7.472], [5.176, 10.099, 6.83], [4.969, 8.501, 7.052], [7.59, 0.715, 6.364], [6.961, 2.016, 13.569], [6.966, 6.43, 9.794], [8.616, 7.689, 7.596], [6.754, 2.031, 15.172], [0.354, 4.127, 11.523], [1.251, 9.457, 10.328], [2.608, 6.528, 8.727], [7.868, 4.095, 10.585], [9.007, 10.452, 6.147], [0.109, 2.824, 10.558], [1.416, 3.866, 12.628], [7.682, 0.228, 10.213], [5.651, 1.242, 12.929], [3.49, 7.952, 6.608], [3.919, 4.368, 14.909], [1.094, 9.368, 11.877], [9.126, 0.85, 9.84], [2.947, 3.739, 18.8], [8.546, 9.016, 5.395], [9.525, 4.717, 12.343], [6.987, 0.029, 8.747], [0.841, 7.789, 7.251], [8.214, 6.169, 5.625], [1.482, 3.083, 6.02], [3.143, 4.791, 10.696], [5.033, 10.055, 17.822], [6.249, 7.796, 6.314], [5.566, 3.624, 7.269], [2.124, 5.18, 9.546], [4.054, 4.01, 13.261], [1.175, 0.503, 9.649], [2.477, 4.132, 6.789], [10.492, 2.224, 7.964], [7.165, 3.555, 13.038], [5.024, 7.723, 11.181], [2.795, 8.939, 9.864], [3.157, 5.754, 15.095], [5.664, 2.043, 7.582], [4.088, 3.887, 6.641], [4.992, 8.235, 8.641], [5.355, 1.246, 11.327], [6.736, 4.058, 6.221], [0.716, 5.297, 10.344], [9.41, 3.754, 6.038], [3.366, 0.308, 22.528], [10.312, 1.338, 17.953], [1.954, 5.565, 23.013], [3.07, 3.093, 15.544], [6.64, 9.061, 20.85], [8.575, 2.066, 24.493], [8.576, 9.062, 24.494], [2.084, 5.065, 20.767], [0.839, 0.315, 22.728], [6.09, 3.816, 22.728], [0.517, 9.066, 24.54], [8.505, 5.8, 18.027], [9.87, 0.314, 24.12], [8.37, 1.21, 13.483], [4.768, 5.696, 20.17], [1.955, 9.065, 23.014], [6.486, 0.222, 18.373], [8.576, 5.566, 24.495], [9.848, 2.446, 19.754], [8.341, 3.675, 20.349], [9.23, 10.159, 18.4], [9.224, 7.494, 17.324], [8.0, 4.994, 16.337], [4.036, 0.427, 16.922], [3.864, 3.943, 20.538], [6.713, 3.387, 16.799], [8.618, 7.309, 22.536], [3.325, 9.062, 24.486], [8.618, 0.31, 22.537], [0.516, 2.066, 24.541], [6.172, 7.024, 20.473], [-0.001, 0.894, 15.931], [0.991, 3.729, 19.618], [6.091, 0.317, 22.728], [3.365, 3.812, 22.53], [0.837, 3.815, 22.725], [4.618, 7.315, 24.115], [7.154, 7.164, 18.753], [7.206, 9.066, 23.021], [1.953, 2.066, 23.013], [1.937, 9.292, 20.895], [5.764, 2.065, 24.542], [7.391, 5.562, 20.95], [5.603, 8.681, 17.225], [7.233, 2.055, 20.854], [4.618, 0.314, 24.114], [9.87, 3.814, 24.119], [8.588, 0.866, 15.505], [4.512, 1.822, 20.466], [0.84, 7.314, 22.727], [6.091, 7.316, 22.73], [3.192, 2.263, 17.355], [4.618, 3.814, 24.114], [5.765, 5.564, 24.542], [9.829, 5.048, 19.43], [7.856, 8.956, 17.664], [7.327, 4.12, 18.705], [7.205, 2.066, 23.02], [3.323, 2.063, 24.484], [3.325, 5.566, 24.485], [0.518, 5.564, 24.54], [9.87, 7.314, 24.119], [1.952, 2.274, 20.875], [2.743, 0.41, 20.287], [3.367, 7.31, 22.529], [4.348, 9.924, 19.35], [1.816, 0.87, 18.529], [8.615, 3.813, 22.537], [7.205, 5.566, 23.022], [5.765, 9.067, 24.541], [6.051, 0.51, 20.355], [5.059, 2.785, 17.676], [9.138, 8.731, 13.006], [8.457, 2.109, 17.075], [2.005, 1.254, 13.575], [2.25, 6.855, 12.84], [5.416, 4.423, 15.529], [0.864, 3.122, 17.654], [10.192, 8.038, 20.274], [7.94, 9.548, 15.773], [2.472, 0.426, 7.256], [3.32, 6.644, 17.831], [0.346, 4.294, 15.23], [6.168, 7.01, 15.065]]}, "run_times": ["melt and quench of 2 cells with the learned potential PET-MAD, 64 runs (156 atoms): 2,021 to 5,232 s each on 4 vCPUs (AMD EPYC, Intel Xeon).", "r²SCAN relaxation, 121 runs (156 atoms): 140 to 1,164 s each on 16 vCPUs (AMD EPYC, Intel Xeon).", "HSE06 single point, 4 runs (156 atoms): 389 to 1,005 s each on 16 vCPUs (AMD EPYC, Intel Xeon)."]}